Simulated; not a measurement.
{"formula": "CaFeF5", "space_group": "C2/c", "property": "effective masses", "method": {"name": "r²SCAN+U without spin–orbit coupling or phonons, as the bare bands' conductivity masses, averaged over each edge's carriers at 300 K", "program": "The DFT code and BoltzTraP2 26.3.1"}, "notes": ["A carrier's mass is the harmonic mean over directions.", "The distance to the next band is the least at one k-point, among the states within 0.1 eV of the edge.", "The moments are held in their order, which a real crystal may have lost at 300 K. Another order, even of nearly the same energy, can halve or double a heavy mass.", "Values are capped at 50 mₑ. A heavier mass is only rough, and the interpolation's noise can make it far too light.", "These masses can depend strongly on the U, and with the same U two codes differed by a quarter in one of our tests. Real carriers in such a crystal may hop as small polarons, which are left out.", "The remaining notes are on the crystal's structure and ground state.", "In our tests on five chlorides and bromides, the gap in r²SCAN with a U was up to 1.5 eV too narrow. We have tested no fluoride, whose gap may be several eV too narrow.", "r²SCAN+U can choose the wrong magnetic order, or give one to a crystal that really has none."], "caution": "Some of these results are doubtful; see the notes after them.", "values": {"electron_mass_mₑ": "over 50", "electron_masses_by_direction_mₑ": {"along b": "over 50", "along c": "over 50", "normal to the bc plane": "over 50"}, "electron_density_of_states_mass_mₑ": 42, "effective_density_of_conduction_states_at_300_K_per_cm3": 6.9e+21, "distance_to_the_next_conduction_band_of_its_spin_eV": 0.0, "hole_mass_mₑ": 3.4, "hole_masses_by_direction_mₑ": {"normal to the bc plane": 1.2, "along b": 42, "along c": "over 50"}, "hole_density_of_states_mass_mₑ": 13, "effective_density_of_valence_states_at_300_K_per_cm3": 1.2e+21, "distance_to_the_next_valence_band_of_its_spin_eV": 0.02}, "structure": {"cell": {"a": 9.029, "b": 6.488, "c": 7.648, "beta": 115.16}, "sites": [["Ca", "4e", 0, 0.4553, 0.25], ["Fe", "4a", 0, 0, 0], ["F", "4e", 0, 0.0782, 0.25], ["F", "8f", 0.0126, 0.2965, 0.9706], ["F", "8f", 0.2303, 0.022, 0.6191]], "relaxed_in": "r²SCAN+U (U = 2.5 eV on Fe)", "starting_structure": "a calculated one from the Materials Project"}, "ground_state": {"method": "r²SCAN+U", "program": "dft", "energy_above_hull_meV_per_atom": 17, "magnetic_order": "antiferromagnetic"}, "notes_on_the_results": {"notes": ["Electrons: 120 mₑ along b, 120 along c and over 6100 normal to the bc plane, with a harmonic mean of 180. Their density-of-states mass, with all bands and valleys, is 42.1 mₑ. At the edge's own wavevector, the next band of its spin lies 0.02 eV higher. Among the states within 0.1 eV of the edge, that vertical distance falls to zero.", "Holes: 1.16 mₑ normal to the bc plane, 41.6 along b and 85 along c, with a harmonic mean of 3.35. Their density-of-states mass, with all bands and valleys, is 12.9 mₑ. At the edge's own wavevector, the next band of its spin lies 0.23 eV lower. Among the states within 0.1 eV of the edge, that vertical distance falls to about 0.02 eV.", "The magnetic cell is twice as large as the crystal's primitive cell. That folds the bands, so the next band can be the same one, brought from another wavevector.", "The interpolation failed our checks on a uniform k-mesh of 140 points, so these masses are from one of 440, with any finer points near the band edges."], "on_the_method": {"known_error": "We have no test on magnets or on bands as narrow as its electrons' and holes', whose masses depend strongly on the functional and the U, and whose real carriers often hop as small polarons."}}, "run_times": {"this_property": ["r²SCAN+U single point with band energies, 16 runs (28 atoms, 105 k-points, spin-polarised): from 31 s (bands at 1 k-point) to 1.9 min (bands at 320 k-points) on 16 vCPUs (AMD EPYC), summing to 21 min.", "BoltzTraP2, band interpolation and Boltzmann transport (28 atoms, 16 bands, 599 irreducible k-points): 9 s on 4 vCPUs (Intel Xeon).", "BoltzTraP2, band interpolation and Boltzmann transport (28 atoms, 16 bands, 1,770 irreducible k-points): 47 s on 32 vCPUs (AMD EPYC).", "Together these used 6.0 vCPU-hours."]}}